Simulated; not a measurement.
{"formula": "Ag3Au", "space_group": "Pmmn", "property": "relaxed structure and formation energy", "method": {"name": "r²SCAN", "program": "dft", "known_error": "On alloys and other crystals with few anions or none in our tests, it missed measured formation enthalpies by 0.05 eV per atom and volumes by 1.5% on average. Its competing phases and elements may have used any of our builds. Put on one zero, their energies agreed within 0.13 meV per atom in nine of ten, but about one magnetic run in fifty ended in another state."}, "notes": ["A learned potential took the relaxation's first steps, and DFT finished it. No distortion of lower symmetry was looked for, except any that an order of spins or orbitals brings, so the crystal may be unstable against one.", "The values with spin–orbit coupling rest on a further run, with no atom moved. All the others leave it out.", "The hull is built from a list of measured and predicted phases of these elements, in the same method. Most of those were relaxed by a learned potential and then loosely by DFT, which in a few left the potential's cell as it was.", "In our tests the cohesive energies of 22 transition metals missed by 0.4 eV per atom on average, and a compound carries its elements' errors in proportion.", "The states at the Fermi level are averaged over about 0.1 eV.", "A label such as Ag1 counts that element's sites, in the structure's order.", "The formation energy is relative to fcc Ag and fcc Au."], "structure": {"origin_choice": 2, "cell": {"a": 4.774, "b": 5.811, "c": 5.013}, "sites": [["Ag", "2a", 0.25, 0.25, 0.1653], ["Ag", "4e", 0.25, 0.5003, 0.6681], ["Au", "2b", 0.25, 0.75, 0.1717]], "relaxed_in": "r²SCAN", "before_relaxation": {"source": "a calculated one from the Open Quantum Materials Database", "space_group": "Pmmn", "origin_choice": 2, "cell": {"a": 4.813, "b": 5.866, "c": 5.051}, "sites": [["Ag", "2a", 0.25, 0.25, 0.1624], ["Ag", "4e", 0.25, 0.5, 0.6648], ["Au", "2b", 0.25, 0.75, 0.1679]]}}, "values": {"formation_energy_eV_per_atom": -0.052, "energy_above_hull_meV_per_atom": 8, "cohesive_energy_eV_per_atom": 3.06, "band_gap_eV": 0.0, "states_at_fermi_level_per_eV_per_atom": 0.26, "unenhanced_sommerfeld_coefficient_mJ_per_K2_per_mol_of_atoms": 0.62, "density_g_per_cm3": 12.43, "volume_Å3_per_atom": 17.38, "magnetic_order": "none", "formation_energy_with_spin_orbit_eV_per_atom": -0.049, "band_gap_with_spin_orbit_eV": 0.0, "states_at_fermi_level_with_spin_orbit_per_eV_per_atom": 0.27, "dimensions_of_bonding": 3, "is_polar": false, "nearest_neighbours_Å": {"Ag–Au": 2.88, "Ag–Ag": 2.89}, "neighbours": {"Ag1": "8 Ag (2 at 2.89, 2 at 2.91 and 4 at 2.92 Å) and 4 Au (2 at 2.91 and 2 at 2.92 Å) [anticuboctahedron]", "Ag2": "4 Au (1 at 2.88 and 3 at 2.91 Å) and 8 Ag at 2.89 to 2.92 Å [anticuboctahedron]", "Au": "12 Ag (2 at 2.88, 8 at 2.91 and 2 at 2.92 Å) [anticuboctahedron]"}, "lowest_mixture_of_other_formulas": [{"formula": "Ag8Au3", "space_group": "C2/m", "share_of_atoms": 0.859, "formation_energy_eV_per_atom": -0.059, "structure_is_from": "Alexandria"}, {"formula": "Ag8Au", "space_group": "I4/mmm", "share_of_atoms": 0.141, "formation_energy_eV_per_atom": -0.03, "structure_is_from": "Alexandria"}], "energy_above_that_mixture_meV_per_atom": 3}, "notes_on_the_results": {"notes": ["The crystal lies 8 meV per atom above another structure of this formula, one from the Materials Project in space group Pm-3m. That structure has a formation energy of −0.059 eV per atom and 17.3 Å³ per atom, and is listed with 4 atoms in its primitive cell. On its own mesh of k-points, that structure's gap is zero in r²SCAN.", "No lower state came from starting with parallel spins."]}, "run_times": {"relaxation_and_ground_state": ["The learned potential PET-MAD, first guess at the structure, which DFT may not use (8 atoms): 18 s on 4 vCPUs (AMD EPYC).", "r²SCAN single point, 5 runs (8 atoms): from 15 s (240 k-points, light settings) to 33 s (240 k-points, spin-polarised, light settings) on 4 vCPUs (Intel Xeon), summing to 2.1 min.", "r²SCAN relaxation, 2 runs (8 atoms): 7 s (256 k-points, 5 steps) and 23 s (588 k-points, 4 steps) on 16 vCPUs.", "r²SCAN single point with band energies (8 atoms, 300 k-points, bands at 270 k-points): 17 s on 16 vCPUs (Intel Xeon).", "r²SCAN single point with density of states (8 atoms, 180 k-points, 1,440-point k-mesh for the density of states): 14 s on 16 vCPUs (Intel Xeon).", "r²SCAN+SOC single point with density of states (8 atoms, 180 k-points, 1,440-point k-mesh for the density of states): 27 s on 16 vCPUs (AMD EPYC).", "Together these used 33 vCPU-minutes."]}}